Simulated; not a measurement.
{"formula": "Cs2LiFeH6", "space_group": "P-3m1", "property": "Bader charges", "method": {"name": "r²SCAN, with Bader's analysis of the density", "program": "our DFT code", "known_error": "In our tests on over 100 crystals, our DFT code's and VASP's mean charges of an element differed by 0.01 e in the median, and by about 0.3 e at most, in perchlorates, where our DFT code's match a calculation with all the electrons."}, "notes": ["A Bader charge is not an oxidation state: in a salt it's usually smaller, and in an alloy it also counts how the atoms share the space.", "Our own script averages the atoms' charges, and gives any maximum of the density on a bond between two like atoms of a non-metal or metalloid to those atoms.", "The remaining notes are on the crystal's structure and ground state.", "r²SCAN can choose the wrong magnetic order, or give one to a crystal that really has none."], "caution": "The crystal's structure or ground state is in some doubt; see the notes after the results.", "values": {"mean_charges_e": {"Cs": 0.8, "Li": 0.87, "Fe": 0.68, "H": -0.52}, "mean_basin_volumes_Å3": {"Cs": 38.4, "Li": 3.4, "Fe": 11.5, "H": 11.3}}, "structure": {"cell": {"a": 6.173, "c": 4.833}, "sites": [["Cs", "2d", "1/3", "2/3", 0.2396], ["Li", "1a", 0, 0, 0], ["Fe", "1b", 0, 0, 0.5], ["H", "6i", 0.1211, 0.8789, 0.6992]], "relaxed_in": "r²SCAN", "starting_structure": "a calculated one, made by putting other elements into a structure from the Materials Project or the Crystallography Open Database and relaxing it with the learned potential PET-OMat"}, "ground_state": {"method": "r²SCAN", "program": "our DFT code", "energy_above_hull_meV_per_atom": 0, "magnetic_order": "antiferromagnetic"}, "notes_on_the_results": {"notes": ["The remaining notes are on the crystal's structure and ground state.", "In its magnetic order, a distortion strains the crystal by up to 0.3% and shifts atoms by up to 0.03 Å, which is averaged out in the structure that is given.", "Without a U, the gap in r²SCAN of a compound with moments on an open d shell can be several times too narrow."]}, "run_times": {"this_property": ["Our DFT code, r²SCAN single point with Bader charges (20 atoms, 144 k-points, spin-polarised): 16 s on 16 vCPUs (Intel Xeon)."]}}